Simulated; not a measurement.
{"title": "A matched pair for the selective deposition of Mo: MoOCl₄, with BuSH as the inhibitor, on W(110) and on SiO₂", "precursor": "MoOCl₄ [tetrachlorooxomolybdenum]", "inhibitor": "BuSH [butanethiol]", "co-reactant": "H₂ [hydrogen]", "series": ["Selective deposition: each precursor, after BuSH [butanethiol], on two surfaces. The first is bare W(110), and the second is amorphous SiO₂ with 4.1 OH per nm²", "Selective deposition: MoOCl₄ [tetrachlorooxomolybdenum], after each inhibitor, on two surfaces. The first is bare W(110), and the second is amorphous SiO₂ with 4.1 OH per nm²"], "method": "Plane-wave PAW DFT, on periodic slabs. Learned potentials quenched any glass and proposed the poses and paths, and r²SCAN+rVV10 refined the lowest, so it gives the structures, bond lengths and charges. The other functionals' energies are single points on those structures, with hybrids only where the slab has a gap. A lower pose or path may exist, and only a few sorts of first reaction were searched. On a layer those were up to three sorts at what is left of the surface, and one attack on the inhibitor.", "known_errors": "Such calculations failed our test of whether they predict a measured selectivity. A kinetic rule, which we fixed beforehand, turned their energies into a call of growth on one surface, on the other, or with no selectivity. It was right for 22 of 50 published cases (44%), where always saying “no selectivity” is right for 25. Of the 25 selective cases it got 6 and had 3 backwards, and it called 9 of the other 25 selective. Where all the functionals agreed it was right for 19 of 38. On 24 further cases it got 11, as does that same guess. This tests the slabs, the energies and that rule together, and says nothing of any one energy's accuracy. The simpler comparisons of rates that are given here weren't tested themselves, and neither they nor the methods' agreement should be read as a forecast of whether or where a film grows. Each surface is one small, ideal patch, which is taken to stay as it is. A rate is that of the most reactive site that was found, however scarce, so a face with few such sites can seem as reactive as one with many. Steps, grain boundaries, dirt, later reactions, the precursor's decomposition in the gas and the growth of nuclei are left out, so a ratio of first steps' rates isn't a film's selectivity. This method's transition states missed our check against measurements: r²SCAN+rVV10 put 18 of 19, mostly of small molecules on silicon and metals, lower against the gas than experiments do, and was off by 0.38 eV on average (76% of their mean size, or 3.7 decades in a rate at 250 °C), and rev-vdW-DF2 by 0.30 eV (59%). A second check judged r²SCAN+rVV10's mean errors by pass marks that we fixed beforehand. Its measurements are mostly of small molecules, and its desorptions mostly of weakly bound ones, near 200 K. The 55 free-energy barriers to desorption from metals were 22% off, mostly too high, which passes, but is no better than guessing one value for all (rev-vdW-DF2 was 30% off, mostly too low, and misses). Without Au and Ag r²SCAN+rVV10's error is 32%, which would miss. The 31 on bare oxides and graphite were 18% off, which passes (rev-vdW-DF2 was 29% off, and misses). The 20 prefactors of desorption were 1.5 decades off, mostly too high, which only just passes, but is no better than guessing one value for all. The 16 free-energy barriers to a first reaction on metals were 26% off, mostly too low, which misses (rev-vdW-DF2 was 26% off, mostly too low, and misses). The 14 free-energy barriers to a layer's decomposition on metals were 51% off, mostly too high, which misses, and is no better than guessing one value for all (rev-vdW-DF2 was 50% off, and misses). The worst was four times too high, in a perfect layer that left its fragments no free site, and 3 more layers gave no value. The 10 chances that a precursor reacts at a collision were 4.2 decades off, too high in 8, which misses, and is no better than guessing one value for all (rev-vdW-DF2 was 4.0 decades off, too high in 8, and misses). About half of those references are our estimates from the dose that saturates a face, whereas the calculation is for its best site. The 12 chances that H₂ or CH₄ reacts at a collision with a metal were 1.6 decades off, too high in 12, which passes (rev-vdW-DF2 was 1.0 decades off, too high in 10, and passes). The 43 full layers' densities were 27% off, which misses. On metals the outcome was right for 42 of 43 molecules that react on heating, and 18 of 27 that leave whole, which misses. Another 5 of its slowest cases hadn't ended. No rate was checked for a precursor of Mo, Ru or Hf, on a native oxide, or for any precursor on a layer. The SiO₂ slab isn't in its lowest form. The values here count from the slab as it was prepared, unless they say otherwise.", "definitions": "Energies are electronic ones, in eV, with no zero-point term. A binding energy, a top and a reaction energy count from the surface and the molecule apart, and are negative where they lie lower. A reaction's top is its highest saddle, or what stands in for one, and its products may lie higher still. Its barrier is that top above the whole molecule's bound state, as it's given. No barrier was searched between that state and the gas or a path's start, so the desorption barrier is taken as the binding's size. A reaction's values are those of the site where its path was followed, and its product may lie lower at another. A table of the fastest reaction's rates takes each method's own fastest at each temperature. But on a layer each reaction's way in from the gas was followed too, and gives the top where it's the harder step. A layer's loss counts from the intact layer, with any co-reactant apart. It's that of one of the better-held molecules, so a weaker one may go sooner, and the last ones later. A method that has no value for it is given r²SCAN+rVV10's in the fates. Those and the uptakes are a freshly dosed layer's, before any co-reactant. A star marks what is bound to the surface, and ·H a molecule or ligand that has taken up a hydrogen.", "rates": {"about": "Rates are by transition-state theory, from each named method's energies on r²SCAN+rVV10's structures, with a value for each temperature. The spread is the range of the methods' logarithms. rev-vdW-DF2 and optB88-vdW are close kin, so their agreement shows little. Gases are ideal, with their translation, rigid rotation, symmetry number and spin. Calculated vibrations are r²SCAN+rVV10's harmonic ones, of the whole molecule and of the surface's light atoms that it engages. A small imaginary one counts as real, and any under 50 cm⁻¹ is raised to that. Vibrations from the clean face are r²SCAN+rVV10's harmonic ones for the same sort of state without the inhibitor, so they leave out any entropy that crowding takes. Estimated vibrations come from a rule of ours, which turns a gas's rigid motions into soft vibrations and is fitted to calculated ones, so their prefactors are only typical ones. On 919 calculated states, most of them outside that fit, it misses the free energy's thermal part by 12% on average (about 13-fold in a rate at 280 °C), and by far more with bulky ligands, so it's shifted to match a like calculated state where there is one. Every site is taken to cover 0.2 nm², to match the calculated one, to ignore its neighbours and to trap each molecule that strikes it while it's empty. Desorption follows from that by detailed balance. “At once” marks a constant over kT/h, about 10¹³ s⁻¹, where this theory fails and no spread is given. A reaction's rate is how fast an unreacted site is converted for good, if that were its only reaction. A product can fall back until its by-product leaves, or until a further step uses it up, which is assumed to take a second. Only the time that a site spends unreacted is counted, so a rate can exceed that step's. A reaction with no barrier, whose product lies below the bound molecule, is taken straight from the gas, with no wait as that molecule, so its rate is an upper limit. A layer's group that leaves as a molecule counts as lost only once it's in the gas. An H atom that splits off an arriving molecule on a metal is assumed not to return. The rate includes the wait for a molecule, so it can't exceed the collisions, and methods that all reach that limit may still differ on the barrier. Tunnelling, other conformers and a weakly bound molecule's free gliding are left out, so the spread isn't the whole error. These are single steps on an ideal face, and not rates of growth.", "celsius": [250, 400, 550], "pressures_Pa": {"precursor": 10, "inhibitor": 100, "co-reactant": 100}}, "surfaces": {"W(110)": {"is": "bare W(110)", "work_function_eV": {"r²SCAN+rVV10": 4.99}}, "SiO₂": {"is": "amorphous SiO₂ with 4.1 OH per nm²", "note": "This is one patch of 1.5 nm² of one glass, whose sites differ from each other and from other patches'. It has strained small rings, and hollows about 5 Å deep.", "slab's_band_edges_from_the_vacuum_eV": {"r²SCAN+rVV10": {"highest_filled": -8.15, "lowest_empty": -1.93}, "HSE06-D3(BJ)": {"highest_filled": -9.09, "lowest_empty": -1.75}}}}, "precursor_on_the_clean_surfaces": {"W(110)": {"cell": "1.13 nm², 64 atoms before the gas, 3×3 k-points and 540 eV", "whole_molecule": "No adsorbed state in which it stays whole is given.", "fastest_reaction_by_r²SCAN+rVV10_at_400_C": {"equation": "MoOCl₄ → MoOCl₃* + Cl*", "doubts": ["Some of these results are doubtful; see the notes after them."], "sort": "scission of its Mo–Cl bond", "bader_charge_of_the_gas's_atoms_at_its_end_e": -2.04, "reaction_energy_eV": {"r²SCAN+rVV10": -7.3, "rev-vdW-DF2": -6.63, "optB88-vdW": -6.55, "spread": "0.75 eV (10%)"}, "vibrations": "calculated", "notes_on_the_results": {"doubts": ["No barrier was found on the path to its product, so its rate is an upper limit.", "Its reaction energy is that of a lower form of the product, to which no way was calculated."]}}, "other_reactions": [{"equation": "MoOCl₄ → MoCl₂* + O* + Cl* + Cl*, in which further bonds part too", "doubts": ["Some of these results are doubtful; see the notes after them."], "r²SCAN+rVV10": {"reaction_energy_eV": -8.72}, "notes_on_the_results": {"doubts": ["No path was found.", "Bonds other than its own changed too, and the energies include that.", "Its reaction energy is that of a lower form of the product, to which no way was calculated."]}}], "notes_on_the_results": {"doubts": ["No bound state of the whole molecule was found, as the poses that DFT relaxed reacted."]}}, "SiO₂": {"cell": "1.45 nm², 101 atoms before the gas, 1×1 k-points and 540 eV", "whole_molecule": {"held_by": "1 bond between its Mo and the face's O and 1 hydrogen bond between its Cl and the face's H", "shortest_distances_Å": {"its Mo to the face's O": 2.42, "its Cl to the face's H": 2.36}, "its_most_stretched_bond": "Mo–Cl, by 4%", "bader_charge_of_the_bound_molecule_e": -0.02, "binding_energy_eV": {"r²SCAN+rVV10": -0.96, "rev-vdW-DF2": -0.78, "optB88-vdW": -0.95, "HSE06-D3(BJ)": -0.97, "ωB97M-V": -0.99, "spread": "0.21 eV (22%)"}, "vibrations": "calculated", "desorption": {"log10_prefactor_per_second_at_400_C": 17.2, "log10_rate_constant_per_second": {"r²SCAN+rVV10": [9.2, 11.0, 12.1], "rev-vdW-DF2": [10.9, 12.3, 13.2], "optB88-vdW": [9.3, 11.0, 12.1], "HSE06-D3(BJ)": [9.0, 10.9, 12.0], "ωB97M-V": [8.9, 10.7, 11.9], "spread": [2.0, 1.6, 1.3]}}}, "fastest_reaction_by_r²SCAN+rVV10_at_400_C": {"equation": "O–H* + MoOCl₄ → O–MoOCl₃* + HCl", "doubts": ["Some of these results are doubtful; see the notes after them."], "sort": "exchange of its Cl with the face's O–H", "lengths_at_its_top_Å": {"O–Mo, forming": 3.18}, "reaction_energy_with_the_by_product_in_the_gas_eV": {"r²SCAN+rVV10": 0.03, "rev-vdW-DF2": 0.08, "optB88-vdW": -0.03, "HSE06-D3(BJ)": -0.04, "ωB97M-V": -0.06, "spread": "0.14 eV"}, "the_same_with_the_product_settled_to_a_lower_form_which_the_rates_do_not_use_eV": {"r²SCAN+rVV10": -0.5, "rev-vdW-DF2": -0.35, "optB88-vdW": -0.5, "HSE06-D3(BJ)": -0.54, "ωB97M-V": -0.63, "spread": "0.28 eV (56%)"}, "desorption_barrier_of_the_by_product_eV": {"r²SCAN+rVV10": 0.5, "rev-vdW-DF2": 0.4, "optB88-vdW": 0.44, "HSE06-D3(BJ)": 0.42, "ωB97M-V": 0.36, "spread": "0.14 eV (28%)"}, "vibrations": "calculated", "log10_prefactor_per_second_at_400_C": 13.0, "notes_on_the_results": {"doubts": ["Its top is that of an earlier step, on the one way that DFT traced back from its path's start, and another way might be lower."]}}, "other_reactions": [{"equation": "O–H* + MoOCl₄ → O–MoCl₄(OH)*", "doubts": ["Some of these results are doubtful; see the notes after them."], "r²SCAN+rVV10": {"reaction_energy_eV": -0.13}, "notes_on_the_results": {"doubts": ["At 400 °C its product mostly falls back.", "Its product is only a shoulder just past the saddle, and no settled form of it was found."]}}]}}, "inhibitor_on_the_clean_surfaces": {"W(110)": {"cell": "1.13 nm², 64 atoms before the gas, 3×3 k-points and 510 eV", "whole_molecule": {"held_by": "2 bonds between its S and the face's W", "shortest_distances_Å": {"its S to the face's W": 2.42}, "bader_charge_of_the_bound_molecule_e": -0.22, "binding_energy_eV": {"r²SCAN+rVV10": -2.16, "rev-vdW-DF2": -1.87, "optB88-vdW": -1.83, "spread": "0.33 eV (15%)"}, "vibrations": "calculated", "desorption": {"log10_prefactor_per_second_at_400_C": 18.0, "log10_rate_constant_per_second": {"r²SCAN+rVV10": [-1.8, 2.7, 5.5], "rev-vdW-DF2": [1.1, 4.9, 7.3], "optB88-vdW": [1.5, 5.2, 7.5], "spread": [3.3, 2.5, 2.0]}}}, "fastest_reaction_by_r²SCAN+rVV10_at_400_C": {"equation": "BuSH → SBu* + H*, by S–H scission", "doubts": ["Some of these results are doubtful; see the notes after them."], "sort": "scission of its S–H bond", "bader_charge_of_the_gas's_atoms_at_its_end_e": -1.09, "vibrations": "calculated", "notes_on_the_results": {"doubts": ["No barrier was found on the path to its product, so its rate is an upper limit."]}}, "other_reactions": [{"equation": "BuSH → C₄H₉* + S* + H*, in which further bonds part too", "doubts": ["Some of these results are doubtful; see the notes after them."], "notes_on_the_results": {"doubts": ["Bonds other than its own changed too, and the energies include that.", "A path with a saddle 0.62 eV lower was passed over, for its poorer product or its other stages.", "Its reaction energy is that of a lower form of the product, to which no way was calculated."]}}]}, "SiO₂": {"cell": "1.45 nm², 101 atoms before the gas, 1×1 k-points and 540 eV", "whole_molecule": {"held_by": "2 hydrogen bonds between its S and the face's H", "shortest_distances_Å": {"its S to the face's H": 2.17}, "bader_charge_of_the_bound_molecule_e": 0.09, "binding_energy_eV": {"r²SCAN+rVV10": -0.94, "rev-vdW-DF2": -0.9, "optB88-vdW": -1.14, "HSE06-D3(BJ)": -1.03, "ωB97M-V": -0.94, "spread": "0.24 eV (26%)"}, "vibrations": "calculated", "desorption": {"log10_prefactor_per_second_at_400_C": 17.2, "log10_rate_constant_per_second": {"r²SCAN+rVV10": [9.5, 11.2, 12.3], "rev-vdW-DF2": [9.9, 11.6, 12.6], "optB88-vdW": [7.5, 9.7, 11.1], "HSE06-D3(BJ)": [8.6, 10.6, 11.8], "ωB97M-V": [9.5, 11.3, 12.3], "spread": [2.4, 1.9, 1.5]}}}, "fastest_reaction_by_r²SCAN+rVV10_at_400_C": {"equation": "OH* + BuSH → SBu* + H₂O", "sort": "condensation of its S–H with the face's O–H group", "lengths_at_its_top_Å": {"S–H, parting": 1.68, "Si–O, parting": 1.74, "H–O, forming": 1.16, "Si–S, forming": 2.47}, "desorption_barrier_of_the_by_product_eV": {"r²SCAN+rVV10": 0.2, "rev-vdW-DF2": 0.06, "optB88-vdW": 0.13, "HSE06-D3(BJ)": 0.06, "ωB97M-V": 0.17, "spread": "0.14 eV (70%)"}, "vibrations": "calculated", "log10_prefactor_per_second_at_400_C": 11.9}, "other_reactions": [{"equation": "BuSH → SBu* + H*, by S–H scission, opening one of the face's Si–O bonds", "notes_on_the_results": {"doubts": ["At 400 °C its product mostly falls back.", "A path with a saddle 0.12 eV lower was passed over, for its poorer product or its other stages."]}}]}}, "inhibitor_layers": {"W(110)": {"form": "a layer of C₄H₉S from BuSH, held by S–W bonds (BuSH → C₄H₉S* + ½ H₂)", "molecules_in_the_cell": 9, "molecules_per_nm2": 6.1, "height_Å": 8.1, "bonds_to_the_face": {"S–W": {"for_each_molecule": 2.9, "mean_Å": 2.48}}, "share_of_the_face_hidden_from_above": 0.99, "widest_opening_from_above_Å": 0.4, "widest_opening_with_one_missing_Å": 3.0, "energy_of_adding_the_first_eV": {"r²SCAN+rVV10": -2.84, "rev-vdW-DF2": -2.58, "optB88-vdW": -2.56, "spread": "0.28 eV (10%)"}, "loss_by_heat": {"equation": "C₄H₉S* → C₄H₉* + S*", "doubts": ["Some of these results are doubtful; see the notes after them."], "vibrations": "calculated and estimated", "notes_on_the_results": {"doubts": ["By r²SCAN+rVV10 at 400 °C its product mostly falls back, so its rate of crossing is an upper limit on its decomposing by this path.", "In C₄H₉S* → C₄H₉* + S* nothing was followed to the gas. Its products were reached by no joined path, and may still lie far above their lowest places. So the molecule may decompose nearly as fast as it crosses that top.", "Its reaction energy is that of a lower form of the product, to which no way was calculated.", "The layer is crowded, in that its weakest molecule gains 0.6 eV less than a lone one in r²SCAN+rVV10. Any one molecule's loss can relieve that, so a fast loss may only thin the layer."]}}, "loss_by_H₂": {"equation": "C₄H₉S* + H₂ → BuSH + H*", "doubts": ["Some of these results are doubtful; see the notes after them."], "note": "In r²SCAN+rVV10 its top is crossed far faster than this, and the rate is set by the escape of what leaves.", "reaction_energy_with_the_by_product_in_the_gas_eV": {"rev-vdW-DF2": 2.11, "optB88-vdW": 2.34}, "vibrations": "calculated", "notes_on_the_results": {"doubts": ["Another proposed path, which might be lower, came to nothing in DFT.", "A stretch of its way has no located saddle, and a higher one may lie there.", "This is of H₂'s binding. No bound state of the whole molecule was found.", "The layer is crowded, in that its weakest molecule gains 0.6 eV less than a lone one in r²SCAN+rVV10. Any one molecule's loss can relieve that, so a fast loss may only thin the layer."]}}}, "SiO₂": {"form": "a layer of C₄H₉S from BuSH, held by S–Si bonds, in place of some of the face's OH (BuSH + OH* → C₄H₉S* + H₂O)", "molecules_in_the_cell": 5, "molecules_per_nm2": 3.4, "height_Å": 3.5, "bonds_to_the_face": {"S–Si": {"for_each_molecule": 1.0, "mean_Å": 2.11}}, "share_of_the_face_hidden_from_above": 0.94, "widest_opening_from_above_Å": 1.6, "widest_opening_with_one_missing_Å": 2.4, "face's_protons_left_in_the_cell": {"O–H": 1}, "energy_of_adding_the_first_eV": {"r²SCAN+rVV10": 0.24, "rev-vdW-DF2": 0.19, "optB88-vdW": 0.06, "HSE06-D3(BJ)": 0.06, "ωB97M-V": 0.2, "spread": "0.18 eV (75%)"}, "notes_on_the_results": {"doubts": ["By r²SCAN+rVV10 this form wouldn't be taken up in 100 s at 100 Pa and then stay for a second, between 100 and 300 °C, so the layer may not form.", "At 200 °C, with the inhibitor at 100 Pa and what it gives off at 0.1 Pa, this layer's free energy is about 1.7 eV a cell above that of the clean face, by r²SCAN+rVV10 and a lone molecule's thermal terms. So it would fill only with more of the inhibitor, or less of that gas."]}}}, "precursor_on_a_full_layer": {"W(110)": {"note": "These take the layer as given, though r²SCAN+rVV10 doesn't show it to stay at 250 or 400 or 550 °C.", "cell": "1.48 nm², with 210 atoms in the slab and its layer, 2×2 k-points and a cutoff of 540 eV", "doubts": ["Some of these results are doubtful; see the notes after them."], "not_searched": ["The clean face's reaction MoOCl₄ → MoCl₂* + O* + Cl* + Cl*, in which further bonds part too wasn't searched here."], "whole_molecule": {"held_by": "the charge that it has traded with the surface, with no bond or hydrogen bond, going by distances", "shortest_distances_Å": {"its Mo to an inhibitor's H": 2.74}, "height_of_its_Mo_above_the_undisturbed_layer's_highest_heavy_atom_Å": 3.3, "bader_charge_of_the_bound_molecule_e": -0.72, "binding_energy_eV": {"r²SCAN+rVV10": -1.84, "rev-vdW-DF2": -1.55, "optB88-vdW": -1.75, "spread": "0.29 eV (16%)"}, "vibrations": "estimated", "desorption": {"log10_prefactor_per_second_at_400_C": 16.6, "log10_rate_constant_per_second": {"r²SCAN+rVV10": [0.2, 3.9, 6.2], "rev-vdW-DF2": [3.1, 6.1, 8.0], "optB88-vdW": [1.0, 4.5, 6.7], "spread": [2.9, 2.2, 1.8]}}}, "note_on_the_rates": "They take the molecule to wait as the bound ion, whose coverage isn't known. An empty site's rate, which is an upper limit, has a log10 of -5.4 at 400 °C in r²SCAN+rVV10.", "notes_on_the_results": {"doubts": ["The bound precursor is partly or wholly an ion, with no bond to the face or the layer. Such ions repel, so this binding holds only for about one to a cell, and doesn't show that they would fill the sites. No hybrid checked that transfer of charge, which semilocal functionals tend to overstate."]}}, "SiO₂": "It wasn't calculated, since this layer isn't shown to stay at any of these temperatures, by any of the methods."}, "precursor_on_a_layer_with_one_molecule_missing": {"W(110)": {"note": "These take the layer as given, though r²SCAN+rVV10 doesn't show it to stay at 250 or 400 or 550 °C.", "cell": "1.48 nm², with 196 atoms in the slab and its layer, 2×2 k-points and a cutoff of 540 eV", "not_searched": ["No further reaction was searched, since in the learned potential the precursor reacts freely with the face itself."], "whole_molecule": {"held_by": "bonding of its O to the face's W, bonding of its Cl to the face's W, bonding of its Mo to an inhibitor's S and bonding of its Mo to the face's W", "shortest_distances_Å": {"its Mo to an inhibitor's S": 2.47, "its Cl to the face's W": 2.39, "its O to the face's W": 2.02}, "height_of_its_Mo_above_the_undisturbed_layer's_highest_heavy_atom_Å": -4.4, "bader_charge_of_the_bound_molecule_e": -2.08, "binding_energy_eV": {"r²SCAN+rVV10": -4.29, "rev-vdW-DF2": -3.41, "optB88-vdW": -3.61, "spread": "0.88 eV (21%)"}, "vibrations": "estimated", "desorption": {"log10_prefactor_per_second_at_400_C": 18.0, "log10_rate_constant_per_second": {"r²SCAN+rVV10": [-22.2, -13.2, -7.5], "rev-vdW-DF2": [-13.6, -6.5, -2.1], "optB88-vdW": [-15.5, -8.0, -3.3], "spread": [8.6, 6.7, 5.4]}}}, "fastest_reaction_by_r²SCAN+rVV10_at_400_C": {"doubts": ["Some of these results are doubtful; see the notes after them."], "sort": "scission of its Mo–Cl bond", "lengths_at_its_top_Å": {"Mo–Cl, parting": 2.98}, "reaction_energy_eV": {"r²SCAN+rVV10": -4.6, "rev-vdW-DF2": -3.9, "optB88-vdW": -3.87, "spread": "0.73 eV (16%)"}, "vibrations": "from the clean face and estimated", "log10_prefactor_per_second_at_400_C": 13.2, "notes_on_the_results": {"doubts": ["A constrained structure stands in for its transition state, so its rate is rough. By r²SCAN+rVV10 at 400 °C its product mostly falls back, so its rate rests on the assumed further step, and would be higher if that is quicker, as when its parts move apart on the metal or one of them desorbs.", "Its top is a structure with its reacting bonds held near the proposed lengths, since DFT's own scan from there met no smooth crest (a tenth of such scans rose by over 0.2 eV and then fell).", "The search met a form of the layer that lies 0.20 eV below the one that it was given, and its energies count from that.", "The search moved inhibitors by up to 1.6 Å across the face, and the energies include that. No barrier to those moves was calculated, so the layer may block more than this shows.", "Other bonds changed too, or an inhibitor was pushed up, and the energies include that."]}}, "notes_on_the_results": {"doubts": ["The search met a form of the layer that lies 0.20 eV below the one that it was given, and its energies count from that."]}}, "SiO₂": "It wasn't calculated, since this layer isn't shown to stay at any of these temperatures, by any of the methods."}, "comparison": {"about": "These are calculated steps on ideal slabs, and no forecast of whether or where a film grows, even where the methods agree. A rule that we built on such steps called 22 of 50 published cases of selective deposition rightly (44%), where always saying “no selectivity” gets 25. What follows comes from the same states as the rates above. The precursor's uptake is how often an empty site gains it for at least a second. Where the bound molecule stays that long, every collision is assumed to count, less any that a calculated saddle before that state turns back. Otherwise it's the collisions times the chance of its likeliest reaction that leaves its central atom there. It has a range where a product can fall back or carry that atom off, or where the whole molecule, if it ignored its neighbours, would fill most sites but leaves within a second, as the further step that uses that state up takes a second or no time. Where r²SCAN+rVV10 has a by-product leave within that second, its calculated exit is the further step, and gives no range. By our own criterion the inhibitor stays where a lone molecule takes the layer's form within 100 s at 100 Pa, and then can't return to the gas within a second. A form that loses an H to a metal, or an acidic one to a bare metallic nitride's N or a metal's adsorbed O (whose hop to the metal is assumed), stays instead unless it's over 0.2 eV uphill in free energy, with that H adsorbed or gone as H₂ at 0.1 Pa, and always where we lack the H's energy. The layer is then taken to be complete, unless heat removes one of its molecules, or takes one over the top of a scission on a metal (other than a β hydrogen's), within a second, which may only thin it, and the precursor then has no rate. Nor has it where a form that wouldn't last crosses such a top, or loses one of two fragments other than H, sooner than it returns to the gas. Otherwise, where no form stays the surface is taken to be clean, though a few molecules may still break there, and where only another form does, whose layer wasn't calculated, the precursor has no rate. A layer is full by our own cut-off on what a further molecule gains, and a missing molecule's site is as it was before the inhibitor came. Further bonds, cross-links and reactions of a molecule's leftover ligands are left out, and only a few sorts of loss were searched. A form that has given off a by-product is assumed not to return, though on a hydroxylated oxide it might, by taking a neighbouring OH's proton.", "the_inhibitor's_fate": {"W(110)": {"r²SCAN+rVV10": ["thins or decomposes", "thins or decomposes", "thins or decomposes"], "rev-vdW-DF2": ["thins or decomposes", "thins or decomposes", "thins or decomposes"], "optB88-vdW": ["thins or decomposes", "thins or decomposes", "thins or decomposes"]}, "SiO₂": {"r²SCAN+rVV10": ["reacts too slowly to stay", "reacts too slowly to stay", "reacts too slowly to stay"], "rev-vdW-DF2": ["reacts too slowly to stay", "reacts too slowly to stay", "reacts too slowly to stay"], "optB88-vdW": ["reacts too slowly to stay", "reacts too slowly to stay", "reacts too slowly to stay"], "HSE06-D3(BJ)": ["reacts too slowly to stay", "reacts too slowly to stay", "reacts too slowly to stay"], "ωB97M-V": ["reacts too slowly to stay", "reacts too slowly to stay", "reacts too slowly to stay"]}}, "log10_of_the_precursor's_uptake_on_W(110)_over_that_on_SiO₂": {"without the inhibitor": {"r²SCAN+rVV10": [2.7, 3.1, 3.3], "rev-vdW-DF2": [3.6, 3.8, 3.8], "optB88-vdW": [2.4, 2.8, 3.0], "spread": [1.2, 1.0, 0.8]}}, "at_400_C": {"without the inhibitor": "By r²SCAN+rVV10, on W(110) the precursor is taken up by reacting (MoOCl₄ → MoOCl₃* + Cl*), at about 10^4 s⁻¹. On W(110) DFT didn't search for a barrier on the way to that path's start, so the rate may be too high. On SiO₂ the precursor is taken up by reacting (O–H* + MoOCl₄ → O–MoOCl₃* + HCl), at about 10^1 s⁻¹. On SiO₂ that reaction may have an easier way than the one that is given, so the rate may be too low. Its calculated uptake is at least tenfold faster on W(110) by all 3 methods. It's over 1 s⁻¹ on both by all 3 methods."}}, "run_times": {"about": "Measured hours of all the calculations that this pair draws on, most of which other records share. A card is a GPU.", "programs": ["dft", "dft", "PET-MAD-S 1.6.0", "simple-dftd3 1.7"], "r²SCAN+rVV10": {"core_hours": 1860.89}, "rev-vdW-DF2": {"core_hours": 205.03}, "optB88-vdW": {"core_hours": 203.6}, "HSE06-D3(BJ)": {"core_hours": 1.23, "card_hours": 0.13}, "ωB97M-V": {"core_hours": 4.22, "card_hours": 0.24}, "searches, and other runs": {"core_hours": 548.62, "card_hours": 0.22}}}